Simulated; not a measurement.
{"formula": "MgPtAu", "space_group": "Cm", "property": "Bader charges", "method": {"name": "r²SCAN, with Bader's analysis of the density", "program": "our DFT code", "known_error": "In our tests on over 100 crystals, our DFT code's and VASP's mean charges of an element differed by 0.01 e in the median, and by about 0.3 e at most, in perchlorates, where our DFT code's match a calculation with all the electrons."}, "notes": ["Sites are numbered by element in the order of the structure's list, and are given only where an element's atoms differ by 0.05 e or more.", "A Bader charge is not an oxidation state: in a salt it's usually smaller, and in an alloy it also counts how the atoms share the space.", "Our own script averages the atoms' charges, and gives any maximum of the density on a bond between two like atoms of a non-metal or metalloid to those atoms.", "Electrons between the atoms, as in an electride, count as an atom's unless the density has a maximum there.", "The values leave out spin–orbit coupling."], "values": {"mean_charges_e": {"Mg": 1.64, "Pt": -1.0, "Au": -0.63}, "charges_of_unlike_sites_e": {"Au1": -0.48, "Au2": -0.78}, "mean_basin_volumes_Å3": {"Mg": 5.3, "Pt": 22.7, "Au": 20.6}}, "structure": {"cell": {"a": 8.814, "b": 4.087, "c": 5.61, "beta": 105.7}, "sites": [["Mg", "2a", 0, 0, 0], ["Mg", "2a", 0.3159, 0, 0.6396], ["Pt", "2a", 0.3279, 0, 0.1327], ["Pt", "2a", 0.6594, 0, 0.818], ["Au", "2a", 0.6582, 0, 0.3149], ["Au", "2a", 0.9872, 0, 0.4971]], "relaxed_in": "r²SCAN", "starting_structure": "a calculated one from the Open Quantum Materials Database"}, "ground_state": {"method": "r²SCAN", "program": "our DFT code", "energy_above_hull_meV_per_atom": 35, "magnetic_order": "none"}, "run_times": {"this_property": ["Our DFT code, r²SCAN single point with Bader charges (6 atoms, 972 k-points): 49 s on 4 vCPUs (AMD EPYC)."]}}